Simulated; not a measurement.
{"formula": "NaBCl4", "space_group": "I-42m", "property": "electric field gradients and quadrupole couplings", "method": {"name": "r²SCAN", "program": "dft", "known_error": "In our tests on 74 crystals, 83 quadrupole couplings of various elements lay typically 10% from the measured ones, and within 25% four times in five, though small ones can be far off."}, "notes": ["The gradients are for atoms at rest. Vzz is the tensor's principal value of largest size. A coupling is the size of eQVzz/h, for the isotope's tabulated quadrupole moment Q (Stone, IAEA, INDC(NDS)-0833, 2021).", "The remaining notes are on the crystal's structure and ground state.", "The gap of a halide in r²SCAN is typically 25 to 35% too narrow, by our tests."], "structure": {"cell": {"a": 6.212, "c": 7.276}, "sites": [["Na", "2a", 0, 0, 0], ["B", "2b", 0, 0, 0.5], ["Cl", "8i", 0.172, 0.172, 0.3509]], "relaxed_in": "r²SCAN", "starting_structure": "a calculated one, made by putting other elements into a structure from the Materials Project or the Crystallography Open Database and relaxing it with the learned potential PET-OMat"}, "values": {"sites": {"Na": {"Vzz_1e21_V_per_m2": -0.34, "asymmetry": 0.0, "isotope": "23Na", "quadrupole_coupling_size_MHz": 0.865, "highest_NQR_line_MHz": 0.432}, "B": {"Vzz_1e21_V_per_m2": 0.014, "asymmetry": 0.0, "isotope": "11B", "quadrupole_coupling_size_MHz": 0.014, "highest_NQR_line_MHz": 0.007}, "Cl": {"Vzz_1e21_V_per_m2": 21.6, "asymmetry": 0.24, "Vzz_axis": "towards a neighbouring B", "isotope": "35Cl", "quadrupole_coupling_size_MHz": 42.8, "highest_NQR_line_MHz": 21.6}}}, "ground_state": {"method": "r²SCAN", "program": "dft", "energy_above_hull_meV_per_atom": 13, "magnetic_order": "none"}, "notes_on_the_results": {"notes": ["By Löwdin's projections, Cl's p orbital along the axis of Vzz holds 1.49 electrons, and the two across it 1.92 each on average. These counts move charge from anions to cations, so they compare only between sites with like neighbours, and to about 0.03 electron. In our tests such counts followed large changes of a gradient, but not always those of about 10%.", "The remaining notes are on the crystal's structure and ground state.", "Another structure of this formula, one built by analogy with a form of LiGaCl₄, in space group P2_1/c, lies 10 meV per atom below the crystal."]}, "run_times": {"this_property": ["r²SCAN single point with electric field gradients (6 atoms, 7×7×7 k-mesh): 9 s on 4 vCPUs (Intel Xeon).", "r²SCAN single point (6 atoms, 7×7×7 k-mesh): 15 s on 4 vCPUs (Intel Xeon).", "Together these used 96 vCPU-seconds."]}}